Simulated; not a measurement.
{"formula": "LiYF4", "space_group": "I4_1/a", "property": "the optical frequencies, with the atoms that move in each", "method": {"name": "lattice dynamics at Γ, starting from the crystal as relaxed in r²SCANh", "program": "our DFT code", "run_in": "r²SCANh", "as_run": ["Our DFT code calculated the vibrations at Γ by perturbation theory in r²SCANh, for the relaxed crystal. The force constants come from a coarser k-mesh than usual, and are corrected by the change that r²SCAN shows between the two."], "in_general": "The harmonic frequencies at the zone centre of the primitive cell are calculated in the ground state's own method and magnetic order, for a metal or an insulator. They leave out the longitudinal shift, anharmonicity and the rest of the zone, so they can't show that a crystal is stable. Against 15 or more crystals' measurements, r²SCAN's and HSE06's highest frequency was typically 2 or 3% off, more if soft. Our DFT code gives the force constants, or VASP the forces on displaced atoms, from which our own scripts take them. The scripts impose the crystal's symmetry and the acoustic sum rule, and find the modes."}, "notes": ["Our DFT code calculated the vibrations at Γ by perturbation theory in r²SCANh, for the relaxed crystal. The force constants come from a coarser k-mesh than usual, and are corrected by the change that r²SCAN shows between the two."], "structure": {"origin_choice": 2, "cell": {"a": 5.148, "c": 10.71}, "sites": [["Li", "4a", 0, 0.25, 0.125], ["Y", "4b", 0, 0.25, 0.625], ["F", "16f", 0.1636, 0.0306, 0.794]], "relaxed_in": "r²SCANh", "starting_structure": "a measured one from the Crystallography Open Database"}, "values": {"lowest_optical_vibration_at_Γ_in_cm⁻¹": 143, "highest_vibration_at_Γ_without_the_longitudinal_shift_in_cm⁻¹": 474}, "notes_on_the_results": {"notes": ["Optical vibrations at Γ in cm⁻¹, each with the element that has the largest share of its kinetic energy: 143 (×2, 89% F), 152 (×2, 66% F), 153 (100% F), 177 (60% F), 200 (×2, 57% Y), 204 (83% F), 239 (100% F), 245 (51% Y), 256 (42% F), 266 (100% F), 297 (×2, 79% F), 326 (×2, 96% F), 330 (×2, 77% F), 332 (73% F), 361 (100% F), 367 (57% Li), 372 (89% F), 375 (×2, 67% F), 380 (86% F), 433 (100% F), 439 (60% Li), 451 (×2, 88% Li), 453 (100% F), 474 (×2, 67% Li). In a polar crystal these are the transverse frequencies.", "Each element's frequency in cm⁻¹, if one of its atoms moved in every primitive cell, all in step, with the other atoms held, as a root mean square over sites and directions: Li 408, Y 217 and F 305. The root mean square of all the frequencies at Γ, with the three acoustic ones as zero, is 312 cm⁻¹."]}, "run_times": {"this_calculation": ["Our DFT code, r²SCANh DFPT Γ-point phonons with their ground state (12 atoms, 32 k-points): 4.3 min on 16 vCPUs (AMD EPYC).", "Our DFT code, r²SCAN DFPT Γ-point phonons with their ground state, 2 runs (12 atoms): 38 s (32 k-points) and 72 s (75 k-points) on 16 vCPUs.", "Together these used 98 vCPU-minutes."]}}